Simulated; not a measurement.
{"conductor": "Al3Sc (L12)", "space_group": "Pm-3m (221)", "shape": "a free-standing (110) film with both faces ending in Al", "atoms_in_the_bare_cut's_repeat": "Al8Sc2", "nominal_thickness_nm_at_r²SCAN's_lattice": 0.72, "series": ["The (110) films of Al3Sc (L12) with both faces ending in Al", "Conductors' bare films of about 0.7 nm in thickness"], "about": "The ballistic conductance counts the channels that are open along the current, with the atoms at rest. It's the most that this perfect periodic structure could pass, with ideal contacts, and isn't a resistivity: a real line conducts far less once it's longer than a mean free path, and roughness can scatter its surface's states most.", "method": "Plane-wave PAW DFT in VASP, in r²SCAN, PBEsol and RPBE, at 450 eV, with the datasets Al and Sc_sv, about 15 Å of vacuum and no dipole correction. The structure is r²SCAN's, and in PBEsol and RPBE it's scaled evenly to that method's own bulk volume, without being relaxed again. The self-consistent run, which gives the work function, has a Gaussian smearing of 0.06 eV, and k-points that span 60 Å or more. In its fixed potential we took the bands and their slopes at 712 k-points in r²SCAN, on a mesh that is 3 times as fine near the Fermi level. Our own script then continued each level linearly across its cell of that mesh, found the chemical potential at 300 K, and averaged the number of open channels over the electrons' energies. The bulk's values are calculated likewise, along the same direction. The nominal thickness is that of a layer that holds the conductor's atoms at the bulk's mean volume for an atom. The excess energy is at 0 K, over as much of the bulk crystal as its atoms make, with the rest as Al metal. That is a lower bound, as the conductor may form a richer compound before it can stand beside that element. 1 fΩ m² is 10⁻¹⁵ Ω m², and one quantum is 77.5 µS.", "structure_found_by": "It's a flat cut through the crystal. It keeps r²SCAN's bulk lattice along its plane, in the shortest repeat. PBEsol relaxed all its atoms, both as cut and from a shaken start with no symmetry. The shaken one ended no lower, to within 5 meV, so r²SCAN then relaxed the other. Longer repeats and other packings weren't searched, so it needn't be the lowest form, and a real film might reconstruct or break up. r²SCAN's relaxation has 0.1 eV of smearing, and k-points that span 40 Å or more. With those it also tried a start with parallel moments and one with mixed signs. No moment of 0.1 μB stayed that lowers the cell by 3 meV, so the final runs start with no spin.", "tests": "Our sums gave free electrons' exact conductance within 1% in one, two and three dimensions, but they can miscount at a node or a small gap, usually upwards, unless the mesh there is very fine. Several metals' bulk conductances are within about 1% of those that a second code, our DFT code, gave by another method, and CoSi's and CuAl2's within 3%. A finer mesh moved most tested bulks' by at most about 1%. In seven films, of Cu, Ru, Mo, NiAl, MoP, CoSi and NbAs, a cutoff of 600 eV, 5 Å more vacuum, denser k-points or a finer mesh for the bands moved r²SCAN's conductance by at most 1.1%, its excess energy by 0.4% and its work function by 0.03 eV (0.7%). ", "lab_check": "The conductance hasn't been checked against measurements. The work functions missed our check, on 24 clean faces of ten elements, in films of 1.5 nm or more, against Derry, Kern and Worth's recommended values (as arXiv:1902.07811 quotes them). On average r²SCAN's were 0.28 eV (5.9%) off, PBEsol's 0.20 eV (4.2%) and RPBE's 0.41 eV (8.7%), mostly too low, where our mark was 5%. Their changes between faces were 38 to 43% off, against a mark of 35%, though about 89% had the right sign.", "results": {"r²SCAN": {"ballistic_conductance_along": {"[001]": {"in_quanta_of_2e2_over_h_per_nm_of_width": 7.21, "per_area_of_the_cross_section_per_fOhm_m2": 0.773, "the_bulk's_per_fOhm_m2": 0.581, "over_the_bulk's": 1.33, "quanta_with_the_chemical_potential_shifted_by_eV": {"-0.2": 6.57, "-0.1": 7.41, "+0.1": 7.6, "+0.2": 7.85}, "conductivity_over_the_bulk's_if_all_states_had_one_lifetime": 0.986}, "[1-10]": {"in_quanta_of_2e2_over_h_per_nm_of_width": 6.19, "per_area_of_the_cross_section_per_fOhm_m2": 0.664, "the_bulk's_per_fOhm_m2": 0.571, "over_the_bulk's": 1.16, "quanta_with_the_chemical_potential_shifted_by_eV": {"-0.2": 4.89, "-0.1": 6.0, "+0.1": 6.06, "+0.2": 5.75}, "conductivity_over_the_bulk's_if_all_states_had_one_lifetime": 0.815}}, "density_of_states_at_the_chemical_potential_per_eV_and_atom_of_the_conductor": 0.597, "the_bulk's_density_of_states": 0.291, "work_function_eV": 4.15, "excess_energy_eV_per_atom": 0.412, "excess_energy_per_nominal_surface_J_m2": 1.4}, "PBEsol": {"lengths_scaled_by": 0.9967, "ballistic_conductance_along": {"[001]": {"in_quanta_of_2e2_over_h_per_nm_of_width": 7.49, "per_area_of_the_cross_section_per_fOhm_m2": 0.805, "the_bulk's_per_fOhm_m2": 0.584, "over_the_bulk's": 1.38, "quanta_with_the_chemical_potential_shifted_by_eV": {"-0.2": 6.39, "-0.1": 7.39, "+0.1": 8.04, "+0.2": 8.05}, "conductivity_over_the_bulk's_if_all_states_had_one_lifetime": 1.0}, "[1-10]": {"in_quanta_of_2e2_over_h_per_nm_of_width": 6.24, "per_area_of_the_cross_section_per_fOhm_m2": 0.671, "the_bulk's_per_fOhm_m2": 0.576, "over_the_bulk's": 1.17, "quanta_with_the_chemical_potential_shifted_by_eV": {"-0.2": 4.84, "-0.1": 5.91, "+0.1": 6.19, "+0.2": 5.88}, "conductivity_over_the_bulk's_if_all_states_had_one_lifetime": 0.795}}, "density_of_states_at_the_chemical_potential_per_eV_and_atom_of_the_conductor": 0.682, "the_bulk's_density_of_states": 0.31, "work_function_eV": 4.14, "excess_energy_eV_per_atom": 0.426, "excess_energy_per_nominal_surface_J_m2": 1.45}, "RPBE": {"lengths_scaled_by": 1.0122, "ballistic_conductance_along": {"[001]": {"in_quanta_of_2e2_over_h_per_nm_of_width": 7.16, "per_area_of_the_cross_section_per_fOhm_m2": 0.759, "the_bulk's_per_fOhm_m2": 0.574, "over_the_bulk's": 1.32, "quanta_with_the_chemical_potential_shifted_by_eV": {"-0.2": 6.27, "-0.1": 7.15, "+0.1": 7.95, "+0.2": 8.07}, "conductivity_over_the_bulk's_if_all_states_had_one_lifetime": 0.978}, "[1-10]": {"in_quanta_of_2e2_over_h_per_nm_of_width": 6.3, "per_area_of_the_cross_section_per_fOhm_m2": 0.668, "the_bulk's_per_fOhm_m2": 0.562, "over_the_bulk's": 1.19, "quanta_with_the_chemical_potential_shifted_by_eV": {"-0.2": 4.73, "-0.1": 5.81, "+0.1": 6.49, "+0.2": 6.11}, "conductivity_over_the_bulk's_if_all_states_had_one_lifetime": 0.842}}, "density_of_states_at_the_chemical_potential_per_eV_and_atom_of_the_conductor": 0.679, "the_bulk's_density_of_states": 0.328, "work_function_eV": 4.02, "excess_energy_eV_per_atom": 0.357, "excess_energy_per_nominal_surface_J_m2": 1.18}}, "agreement_on_the_conductance_per_area": {"[001]": {"range_across_methods_as_percent_of_their_mean": 6, "it_is": "above the bulk's in every method"}, "[1-10]": {"range_across_methods_as_percent_of_their_mean": 1, "it_is": "above the bulk's in every method"}}, "inside_the_film": {"about": "In r²SCAN. The shares of the conductance along [001] weigh each state by its projections on the atoms' spheres, which favour d orbitals.", "layers": 5, "spacings_of_the_top_layers_in_the_bulk_and_here_A": [[1.445, 1.318], [1.445, 1.513], [1.445, 1.513]], "percent_of_the_conductance_by_layer_from_the_top": [["Al2", 11.7], ["AlSc", 34.5], ["Al2", 7.6], ["AlSc", 34.5], ["Al2", 11.7]]}, "structure_in_r²SCAN": {"repeat_A": [[4.0866, 0.0, 0.0], [0.0, 5.7793, 0.0]], "currents'_directions": {"[001]": [1.0, 0.0, 0.0], "[1-10]": [0.0, 1.0, 0.0]}, "atoms_A": [["Al", 2.043, 1.377, 7.569], ["Al", 2.043, -1.377, 7.569], ["Al", 4.087, 0.0, 8.783], ["Sc", 4.087, 2.89, 8.991], ["Al", 2.043, -1.445, 10.4], ["Al", 2.043, 1.445, 10.4], ["Al", 4.087, 2.89, 12.017], ["Sc", 4.087, 0.0, 11.809], ["Al", 2.043, 1.512, 13.231], ["Al", 2.043, -1.512, 13.231]]}, "run_times": ["r²SCAN relaxation of a bulk crystal, in VASP, 3 runs (1 to 4 atoms): 12 to 28 s each on 16 vCPUs (AMD EPYC).", "r²SCAN bands of a bulk crystal, in VASP (4 atoms): 249 s on 32 vCPUs (Intel Xeon).", "PBEsol relaxation of a bulk crystal, in VASP, 4 runs (1 to 4 atoms): 6 to 19 s each on 16 vCPUs (AMD EPYC).", "PBEsol bands of a bulk crystal, in VASP (4 atoms): 132 s on 32 vCPUs (AMD EPYC).", "RPBE relaxation of a bulk crystal, in VASP, 4 runs (1 to 4 atoms): 6 to 17 s each on 16 vCPUs (AMD EPYC).", "RPBE bands of a bulk crystal, in VASP (4 atoms): 50 s on 32 vCPUs (AMD EPYC).", "PBEsol relaxation of a film, in VASP, 2 runs (10 atoms): 70 to 193 s each on 16 vCPUs (AMD EPYC, Intel Xeon).", "r²SCAN relaxation of a film, in VASP (10 atoms): 241 s on 16 vCPUs (Intel Xeon).", "r²SCAN single point of a film, in VASP, 2 runs (10 atoms): 960 to 1,196 s each on 16 vCPUs (Intel Xeon).", "r²SCAN bands of a film, in VASP (10 atoms): 4,202 s on 16 vCPUs (AMD EPYC).", "r²SCAN single point of a bulk crystal, in VASP, 2 runs (1 to 4 atoms): 20 to 176 s each on 16 vCPUs (AMD EPYC, Intel Xeon).", "PBEsol bands of a film, in VASP (10 atoms): 1,342 s on 16 vCPUs (Intel Xeon).", "PBEsol single point of a bulk crystal, in VASP, 2 runs (1 to 4 atoms): 5 to 38 s each on 16 vCPUs (AMD EPYC, Intel Xeon).", "RPBE bands of a film, in VASP (10 atoms): 1,921 s on 16 vCPUs (AMD EPYC).", "RPBE single point of a bulk crystal, in VASP, 2 runs (1 to 4 atoms): 37 to 131 s each on 16 vCPUs (AMD EPYC)."]}